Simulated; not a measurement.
{"formula": "Pd2In3", "space_group": "P-3m1", "property": "relaxed structure and ground state", "method": {"name": "B3LYP", "program": "dft", "in_general": "The crystal is relaxed with density functional theory in a plane-wave PAW code, using B3LYP, a hybrid functional that was fitted to molecules, with a fifth of exact exchange, with spin. DFT starts from a learned potential's guess (PET-MAD or PET-OMat) where that lies near the starting structure, and from the starting structure too where the guess goes far. A few collinear magnetic orders are tried wherever a moment survives, and the relaxation keeps the starting symmetry unless such an order lowers it. All this is at 0 K, for perfectly ordered crystals, without zero-point energy, spin–orbit coupling, a Hubbard U or long-range dispersion forces. Here r²SCAN relaxes each crystal first and searches its magnetic orders. B3LYP then relaxes it again on a coarser k-mesh, and its energy is corrected to the usual mesh by the change that r²SCAN shows between the two. In HSE06, where we tested it, that leaves an error of about 2 meV per atom in an insulator, and up to 20 in a metal. Where both functionals give a crystal no moments and a gap of over 0.15 eV, and r²SCAN shows that the coarser mesh displaces its structure, that is corrected in the same way."}, "notes": ["B3LYP began from r²SCAN's result, and ran on a coarser k-mesh. Its energy is corrected to the usual mesh by the change that r²SCAN shows between the two, which in a metal leaves it uncertain by 5 to 20 meV per atom."], "values": {"volume_Å3_per_atom": 21.39, "density_g_per_cm3": 8.65, "formation_energy_eV_per_atom": -0.57, "band_gap_eV": 0.0, "magnetic_order": "none"}, "structure": {"cell": {"a": 4.678, "c": 5.644}, "sites": [["Pd", "2d", "1/3", "2/3", 0.148], ["In", "1a", 0, 0, 0], ["In", "2d", "1/3", "2/3", 0.6427]], "relaxed_in": "B3LYP", "starting_structure": "a calculated one from the Materials Project", "before_relaxation": {"space_group": "P-3m1", "cell": {"a": 4.561, "c": 5.564}, "sites": [["Pd", "2d", "1/3", "2/3", 0.15], ["In", "1a", 0, 0, 0], ["In", "2d", "1/3", "2/3", 0.6449]]}}, "notes_on_the_results": {"notes": ["Relaxed Pd₂In₃: space group P-3m1, 5 atoms in the primitive cell, 21.39 Å³ per atom, 8.65 g/cm³", "Neighbours: Pd has 8 In at 2.79 to 2.95 Å and 3 Pd at 3.18 Å. In1 has 6 Pd at 2.83 Å and 6 In at 3.37 Å. In2 has 5 Pd (1 at 2.79, 1 at 2.85 and 3 at 2.95 Å) and 6 In (3 at 3.14 and 3 at 3.37 Å).", "Formation energy: −0.570 eV per atom, from fcc Pd (space group Fm-3m, ferromagnetic in the lowest state that our search found in B3LYP, unlike the real metal) and tetragonal In (space group I4/mmm).", "Magnetism: no moments. No lower state with moments came from a search in r²SCAN, or from a start with high spins in B3LYP.", "r²SCAN had relaxed the crystal to 19.96 Å³ per atom.", "Band gap (B3LYP): none, so it is a metal."]}, "run_times": {"this_calculation": ["r²SCAN single point, 7 runs (5 atoms): from 4 s (448 k-points, light settings) to 8 s (972 k-points) on 4 vCPUs (AMD EPYC), summing to 42 s.", "r²SCAN relaxation (5 atoms, 448 k-points, 5 steps): 7 s on 4 vCPUs (AMD EPYC).", "r²SCAN relaxation (5 atoms, 972 k-points, 4 steps): 8 s on 16 vCPUs (AMD EPYC).", "B3LYP single point, 3 runs (5 atoms, 144 k-points): from 46 s to 2.2 min (both of those: spin-polarised) on 16 vCPUs, summing to 4.3 min.", "B3LYP relaxation (5 atoms, 144 k-points, 7 steps): 2.9 min on 16 vCPUs (AMD EPYC).", "Together these used 2.0 vCPU-hours."]}}